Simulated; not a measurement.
{"formula": "Hf3TiO8", "space_group": "P-1", "property": "surface energy and band edges", "of": {"face": "(-1 1 2)", "termination": "2 O, with 3 O at 0.36 Å beneath it as cut"}, "method": {"name": "r²SCAN on a slab, with HSE06 for the band edges that are marked so", "program": "dft", "known_error": "In our tests on ten faces, ionisation energies were on average 0.4 eV off in HSE06 and 0.8 in r²SCAN, and up to 1.1 and 1.7 too low (MgO), and seven faces' affinities 0.3 and 0.4 eV off on average, and up to 0.9 and 1.2; the surface energy is untested."}, "notes": ["The cut breaks 11.6 Hf–O (2.06 to 2.24 Å) and 2.3 Ti–O (2.11 Å) bonds per nm², for the two new faces together.", "The slab is bare and stoichiometric. A learned potential (PET-OMat) chose its cut and starting positions, from which r²SCAN relaxed it, with its middle held. A reconstruction may have been missed.", "The values leave out spin–orbit coupling.", "The remaining notes are on the crystal's structure and ground state.", "In a wide-gap oxide of Ti, V, Nb, Ta, Mo or W, the gap in r²SCAN is typically 0 to 15% below the measured edge of absorption, by our tests."], "values": {"surface_energy_J_per_m2": 1.12, "ionisation_energy_eV": 7.23, "electron_affinity_eV": 3.91, "ionisation_energy_hse06_eV": 7.93, "electron_affinity_hse06_eV": 3.34, "gap_at_face_eV": 3.32, "tensile_surface_stress_averaged_over_directions_N_per_m": 3.3, "outer_atoms_move_out_from_slab_middle_A": {"O": 0.08}}, "structure": {"cell": {"a": 5.044, "b": 5.26, "c": 10.203, "alpha": 90.66, "beta": 90.83, "gamma": 99.17}, "sites": [["Hf", "2i", 0.2154, 0.2859, 0.4804], ["Hf", "2i", 0.2183, 0.2916, 0.9786], ["Hf", "2i", 0.2201, 0.794, 0.7704], ["Ti", "2i", 0.2484, 0.7938, 0.2731], ["O", "2i", 0.0391, 0.0346, 0.6243], ["O", "2i", 0.0505, 0.0217, 0.1219], ["O", "2i", 0.0613, 0.533, 0.6248], ["O", "2i", 0.0633, 0.5293, 0.1342], ["O", "2i", 0.4273, 0.6471, 0.407], ["O", "2i", 0.426, 0.6567, 0.9168], ["O", "2i", 0.4337, 0.137, 0.3383], ["O", "2i", 0.4449, 0.16, 0.8323]], "relaxed_in": "r²SCAN", "starting_structure": "an ordered model of a disordered alloy, made by putting other elements into a structure from the Materials Project or the Crystallography Open Database and relaxing it with the learned potential PET-OMat", "slab": {"atoms": 144, "thickness_A": 18.7, "surface_cell": {"a": 6.68, "b": 12.86, "gamma": 92.4}}}, "ground_state": {"method": "r²SCAN", "program": "dft", "energy_above_hull_meV_per_atom": 27, "magnetic_order": "none"}, "run_times": {"this_property": ["The learned potential PET-OMat, first guess at the structure, which DFT may not use (24 atoms): 12 s on 4 vCPUs (AMD EPYC).", "The learned potential PET-OMat, screening and relaxations of candidate slabs, 4 runs: from 2.0 min (at most 128 atoms, 1 face) to 7.8 min (at most 128 atoms, 18 faces) on 16 vCPUs, summing to 17 min.", "r²SCAN relaxation in a fixed cell, 8 runs (cell with vacuum): from 29 s (48 atoms, 8 k-points, 6 steps) to 2.3 min (144 atoms, 6 k-points, 7 steps) on 16 vCPUs (AMD EPYC), summing to 9.1 min.", "r²SCAN single point, 14 runs: from 7 s (24 atoms, 48 k-points) to 79 s (144 atoms, 6 k-points, cell with vacuum) on 16 vCPUs, summing to 6.3 min.", "r²SCAN single point (24 atoms, 40 k-points): 19 s on 4 vCPUs (AMD EPYC).", "r²SCAN single point with band energies, 4 runs (cell with vacuum): from 59 s (72 atoms, 8 k-points, bands at 22 k-points) to 2.5 min (120 atoms, 8 k-points, bands at 22 k-points) on 16 vCPUs (AMD EPYC), summing to 7.0 min.", "r²SCAN single point with band energies, 2 runs (24 atoms, bands at 1 k-point): 14 s (18 k-points) and 18 s (32 k-points) on 4 vCPUs (AMD EPYC).", "HSE06 single point with band energies (24 atoms, 18 k-points, bands at 1 k-point): 20 s on 16 vCPUs (AMD EPYC).", "HSE06 single point (96 atoms, 2 k-points, cell with vacuum): 63 min on 32 vCPUs (AMD EPYC).", "HSE06 single point, 3 runs (cell with vacuum): from 20 min (48 atoms, 6 k-points) to 2.5 h (72 atoms, 3 k-points) on 16 vCPUs, summing to 3.2 h.", "Together these used 96 vCPU-hours.", "These runs were for 4 cuts of its faces together."]}}